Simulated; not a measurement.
{"formula": "KHS3", "space_group": "P2_1", "property": "band gap", "method": {"name": "HSE06, without phonons or spin–orbit coupling, but for the values that name the coupling", "program": "dft", "known_error": "In our tests on 150 semiconductors to which it gave 1 to 4 eV, HSE06 missed the measured gap by 0.3 eV on average, and was up to about 1 eV too narrow in ionic ones."}, "notes": ["HSE06's band edges were sought on its k-mesh, at points where the ground state's bands lie at or near their edges, and where its own levels pointed to a narrower gap. So a place that symmetry doesn't fix is usually taken from those bands, and is only rough.", "Coordinates of k are in the reciprocal axes of the conventional cell."], "structure": {"cell": {"a": 5.098, "b": 7.624, "c": 6.24, "beta": 107.76}, "sites": [["K", "2a", 0.0319, 0, 0.3019], ["H", "2a", 0.2634, 0.089, 0.8735], ["S", "2a", 0.0777, 0.4175, 0.2179], ["S", "2a", 0.3667, 0.6099, 0.3468], ["S", "2a", 0.4826, 0.2092, 0.9036]], "relaxed_in": "r²SCAN", "starting_structure": "a calculated one from the Alexandria database"}, "values": {"band_gap_eV": 2.84, "gap_type": "indirect", "valence_top_at": "zone-boundary point k = (0, 0, 0.5)", "conduction_bottom_at": "zone-boundary point k = (0.5, 0, −0.5)", "least_direct_gap_eV": 2.95, "least_direct_gap_at": "near k = (0.03, 0, 0.42)", "band_gap_with_spin_orbit_eV": 2.84}, "ground_state": {"method": "r²SCAN", "program": "dft", "energy_above_hull_meV_per_atom": 28, "band_gap_eV": 2.02, "magnetic_order": "none"}, "notes_on_the_results": {"notes": ["Spin–orbit coupling doesn't change the gap in r²SCAN on this structure, and so is taken not to change HSE06's."]}, "run_times": {"this_property": ["HSE06 single point with band energies (10 atoms, 40 k-points, bands at 4 k-points): 13 s on 16 vCPUs (AMD EPYC).", "r²SCAN+SOC single point with band energies (10 atoms, 40 k-points, with a search for the band edges over many further k-points): 19 s on 16 vCPUs (AMD EPYC).", "Together these used 8.5 vCPU-minutes.", "Of these, the runs added for a study of the band edges with spin–orbit coupling (methods run: r²SCAN+SOC) used 5.1 vCPU-minutes.", "A calculation may also rest on runs that weren't added for it."]}}